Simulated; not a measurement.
{"formula": "Rb2Al2Sb2O7", "space_group": "P-3m1", "property": "infrared spectrum", "method": {"name": "r²SCAN, from the harmonic vibrations at Γ and the Born charges", "program": "dft", "known_error": "In our tests of r²SCAN on 200 measured infrared and Raman lines of 41 crystals, half of the frequencies were within 1.6% and nine in ten within 7%, soft ones worst, but no intensity was compared with a measurement."}, "notes": ["By symmetry, the optical modes are 5A1g + 6Eg, seen in Raman spectra alone; 5A2u + 6Eu, seen in infrared spectra alone; and A1u + A2g, seen in neither.", "Only a few kinds of bond are examined in naming a mode's motion, so it may also stretch others.", "The lines are at their harmonic, transverse frequencies. Stability away from Γ wasn't calculated. Intensities are areas, averaged over directions and for a mole of the formula as it's written. A relative one has the largest as 100, and is null where symmetry forbids the line. Brackets give the direction of the field that is absorbed. Only the main shares of the kinetic energy are given.", "The values leave out spin–orbit coupling.", "The remaining notes are on the crystal's structure and ground state.", "The gap in r²SCAN is typically 20 to 30% too narrow, by our tests."], "structure": {"cell": {"a": 5.686, "c": 8.399}, "sites": [["Rb", "2d", "1/3", "2/3", 0.4071], ["Al", "2c", 0, 0, 0.2037], ["Sb", "2d", "1/3", "2/3", 0.848], ["O", "1a", 0, 0, 0], ["O", "6i", 0.1679, 0.8321, 0.7202]], "relaxed_in": "r²SCAN", "starting_structure": "a calculated one from the Materials Project"}, "values": {"infrared_active_lines": 11, "strongest_line_cm-1": 726, "its_intensity_km_per_mol": 4181, "total_intensity_km_per_mol": 6974, "highest_polar_longitudinal_frequency_cm-1": 1028, "lines": [{"frequency_cm-1": 46, "symmetry": "Eg", "relative_intensity": null, "raman_active": true, "kinetic_energy": "Sb 64%, O 17%"}, {"frequency_cm-1": 87, "symmetry": "Eu (⊥ c)", "relative_intensity": 0, "raman_active": false, "kinetic_energy": "Rb 67%, Sb 27%"}, {"frequency_cm-1": 88, "symmetry": "A1g", "relative_intensity": null, "raman_active": true, "kinetic_energy": "Rb 100%"}, {"frequency_cm-1": 100, "symmetry": "Eg", "relative_intensity": null, "raman_active": true, "kinetic_energy": "Rb 87%"}, {"frequency_cm-1": 108, "symmetry": "A2u (∥ c)", "relative_intensity": 2, "raman_active": false, "kinetic_energy": "Rb 70%, Sb 16%"}, {"frequency_cm-1": 108, "symmetry": "Eu (⊥ c)", "relative_intensity": 5, "raman_active": false, "kinetic_energy": "O 78%", "motion": "bends Al₂O₇ groups"}, {"frequency_cm-1": 112, "symmetry": "A2g", "relative_intensity": null, "raman_active": false, "kinetic_energy": "O 100%", "motion": "turns Al₂O₇ groups"}, {"frequency_cm-1": 112, "symmetry": "A1u", "relative_intensity": null, "raman_active": false, "kinetic_energy": "O 100%", "motion": "bends Al₂O₇ groups"}, {"frequency_cm-1": 126, "symmetry": "A1g", "relative_intensity": null, "raman_active": true, "kinetic_energy": "Sb 84%, O 15%"}, {"frequency_cm-1": 230, "symmetry": "A2u (∥ c)", "relative_intensity": 0, "raman_active": false, "kinetic_energy": "Al 48%, Sb 31%, O 22%"}, {"frequency_cm-1": 232, "symmetry": "Eg", "relative_intensity": null, "raman_active": true, "kinetic_energy": "O 74%", "motion": "bends Al₂O₇ groups"}, {"frequency_cm-1": 262, "symmetry": "Eu (⊥ c)", "relative_intensity": 2, "raman_active": false, "kinetic_energy": "O 88%", "motion": "bends Al₂O₇ groups"}, {"frequency_cm-1": 349, "symmetry": "Eg", "relative_intensity": null, "raman_active": true, "kinetic_energy": "O 79%, Al 19%", "motion": "bends Al₂O₇ groups"}, {"frequency_cm-1": 371, "symmetry": "Eu (⊥ c)", "relative_intensity": 25, "raman_active": false, "kinetic_energy": "O 82%, Al 18%", "motion": "bends Al₂O₇ groups"}, {"frequency_cm-1": 427, "symmetry": "A1g", "relative_intensity": null, "raman_active": true, "kinetic_energy": "O 51%, Al 40%", "motion": "stretches Al–O symmetrically"}, {"frequency_cm-1": 519, "symmetry": "Eg", "relative_intensity": null, "raman_active": true, "kinetic_energy": "O 54%, Al 34%", "motion": "stretches Sb–O"}, {"frequency_cm-1": 526, "symmetry": "Eu (⊥ c)", "relative_intensity": 0, "raman_active": false, "kinetic_energy": "O 54%, Al 34%", "motion": "bends Al₂O₇ groups"}, {"frequency_cm-1": 535, "symmetry": "A2u (∥ c)", "relative_intensity": 20, "raman_active": false, "kinetic_energy": "O 75%, Al 16%"}, {"frequency_cm-1": 665, "symmetry": "A1g", "relative_intensity": null, "raman_active": true, "kinetic_energy": "Al 52%, O 43%"}, {"frequency_cm-1": 726, "symmetry": "Eu (⊥ c)", "relative_intensity": 100, "raman_active": false, "kinetic_energy": "O 73%, Al 25%", "motion": "stretches Al–O antisymmetrically"}, {"frequency_cm-1": 727, "symmetry": "Eg", "relative_intensity": null, "raman_active": true, "kinetic_energy": "O 73%, Al 26%", "motion": "stretches Al–O antisymmetrically"}, {"frequency_cm-1": 809, "symmetry": "A2u (∥ c)", "relative_intensity": 0, "raman_active": false, "kinetic_energy": "O 95%", "motion": "stretches Al–O symmetrically"}, {"frequency_cm-1": 822, "symmetry": "A1g", "relative_intensity": null, "raman_active": true, "kinetic_energy": "O 91%", "motion": "stretches Al–O symmetrically"}, {"frequency_cm-1": 1009, "symmetry": "A2u (∥ c)", "relative_intensity": 11, "raman_active": false, "kinetic_energy": "O 80%, Al 20%", "motion": "stretches Al–O antisymmetrically"}]}, "ground_state": {"method": "r²SCAN", "program": "dft", "energy_above_hull_meV_per_atom": 0, "magnetic_order": "none"}, "notes_on_the_results": {"notes": ["The Born charges, as means over directions and each element's atoms, are 1.25 for Rb, 2.73 for Al, 2.39 for Sb and −1.82 for O. A line's dipole needn't follow from the mean Born charges, since their principal values run from 1.96 to 3.11 for Al and from −2.90 to −1.18 for O."]}, "run_times": {"this_property": ["r²SCAN DFPT Γ-point phonons, permittivity and Born charges with their ground state (13 atoms, 48 k-points, further k-points of its own for the field's response): 41 s on 4 vCPUs (AMD EPYC)."]}}